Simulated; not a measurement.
{"formula": "HfTe2", "space_group": "P-3m1", "property": "relaxed structure and ground state", "method": {"name": "PBE+D3", "program": "dft", "in_general": "The crystal is relaxed with density functional theory in a plane-wave PAW code, using PBE+D3, with spin. That is PBE, a GGA functional, with the D3(BJ) correction for dispersion forces. DFT starts from a learned potential's guess (PET-MAD or PET-OMat) where that lies near the starting structure, and from the starting structure too where the guess goes far. A few collinear magnetic orders are tried wherever a moment survives, and the relaxation keeps the starting symmetry unless such an order lowers it. All this is at 0 K, for perfectly ordered crystals, without zero-point energy, spin–orbit coupling or a Hubbard U."}, "values": {"volume_Å3_per_atom": 28.75, "density_g_per_cm3": 8.35, "formation_energy_eV_per_atom": -0.812, "band_gap_eV": 0.0, "magnetic_order": "none"}, "structure": {"cell": {"a": 3.891, "c": 6.576}, "sites": [["Hf", "1a", 0, 0, 0], ["Te", "2d", "1/3", "2/3", 0.2723]], "relaxed_in": "PBE+D3", "starting_structure": "a calculated one from the Materials Project", "before_relaxation": {"space_group": "P-3m1", "cell": {"a": 3.992, "c": 7.032}, "sites": [["Hf", "1a", 0, 0, 0], ["Te", "2d", "1/3", "2/3", 0.2473]]}}, "notes_on_the_results": {"notes": ["Relaxed HfTe₂: space group P-3m1, 3 atoms in the primitive cell, 28.75 Å³ per atom, 8.35 g/cm³", "Neighbours: Hf has 6 Te at 2.87 Å [HfTe₆ octahedron, angles 85 to 95°]. Te has 3 Hf at 2.87 Å. The shortest Hf–Hf distance is 3.89 Å.", "The strongest bonds, judged by their lengths, form layers, and the shortest contact between those is Te–Te at 3.74 Å.", "Formation energy: −0.812 eV per atom, from hcp Hf (space group P6_3/mmc) and trigonal Te (space group P3_121).", "Magnetism: no moments. No lower state came from starting with parallel spins.", "Band gap (PBE+D3): none, so it is a metal. The density of states at the Fermi level, averaged over about 0.1 eV, is 0.30 per eV per atom."]}, "run_times": {"this_calculation": ["PBE+D3 single point, 4 runs (3 atoms): from 4 s to 7 s (both of those: 450 k-points, spin-polarised, light settings) on 4 vCPUs (AMD EPYC), summing to 21 s.", "PBE+D3 relaxation, 2 runs (3 atoms, 450 k-points): 5 s (2 steps) and 8 s (8 steps) on 4 vCPUs (AMD EPYC).", "PBE+D3 relaxation (3 atoms, 2,890 k-points, 5 steps): 9 s on 16 vCPUs (AMD EPYC).", "PBE+D3 single point with band energies (3 atoms, 600 k-points, bands at 320 k-points): 7 s on 4 vCPUs (AMD EPYC).", "s-dftd3, D3 dispersion energies at several volumes (3 atoms): 1 s on 4 vCPUs (AMD EPYC).", "Together these used 5.2 vCPU-minutes."]}}